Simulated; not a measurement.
{"series": "CCHCHCHCHC* → CHCHCHC* + CHC*, on the clean faces of conductors", "what_changes": "the face", "about": "These values are gathered from the members' own records, and the series may have further members that aren't given here. A pair of members is compared in the methods that have both. The methods disagree on it if two put it in opposite orders, each by more than any stated margin, and it's otherwise too close to tell if one is within that margin. Signs are counted likewise. A percentage is null where the mean size is within the margin. Agreement between methods doesn't show that they're right.", "quantities": [{"quantity": "the reaction's energy, in eV", "methods_and_checks": ["Plane-wave PAW DFT. rev-vdW-DF2 made the structures and vibrations, from starts that learned potentials proposed, and r²SCAN+rVV10, optB88-vdW and RPBE are single points on those structures. optB88-vdW is close kin to rev-vdW-DF2, so their agreement shows little, and RPBE has no dispersion, so it binds large fragments too weakly. A star marks what is adsorbed. Each fragment is alone in its cell on a clean face, where a film that grows is crowded and rough. Energies are electronic, with no zero-point energy unless they say so. Against 9 binding energies of H, O and small molecules on Ru, Rh and Ir, derived from measurements, the mean absolute error was 0.33 eV (29% of the mean size) in rev-vdW-DF2, 0.49 (43%) in r²SCAN+rVV10, 0.33 (29%) in optB88-vdW and 0.29 (25%) in RPBE. In rev-vdW-DF2, all of them were too strong. RPBE's error is mostly that of NH₃ and two alkanes, which it binds too weakly or not at all. In rev-vdW-DF2, 7 differences between them of over 0.2 eV (0.61 on average) were 25% off, and 100% had the right sign. So rev-vdW-DF2 missed our pass mark (0.2 eV and 25%, with differences under 50% off and 85% right in sign). Trends between faces are barely tested. No measured case had a halogen, a precursor or a large ligand, or was on Mo or a compound."], "members": [{"member": "C54-TiSi₂(111)", "note": "CHCHCHC* moves an atom of the slab by 0.76 Å, so it doesn't simply lie on the face as that was cut.", "rev-vdW-DF2": 0.27, "r²SCAN+rVV10": 0.35, "optB88-vdW": 0.35, "RPBE": 0.52}, {"member": "CsCl-type RuSi(110)", "rev-vdW-DF2": 0.8, "r²SCAN+rVV10": 0.71, "optB88-vdW": 0.87, "RPBE": 0.97}, {"member": "Mo(110)", "rev-vdW-DF2": -0.89, "r²SCAN+rVV10": -1.02, "optB88-vdW": -0.87, "RPBE": -0.9}, {"member": "Mo₃Si(110)", "rev-vdW-DF2": 0.25, "r²SCAN+rVV10": 0.23, "optB88-vdW": 0.16, "RPBE": 0.22}], "agreement": {"margin": 0.05, "all methods but RPBE": {"on_each_member's_sign": {"agree": 4, "disagree": 0}, "on_each_pair's_order": {"agree": 5, "disagree": 0, "too_close_to_tell": 1}}, "all methods": {"on_each_member's_sign": {"agree": 4, "disagree": 0}, "on_each_pair's_order": {"agree": 5, "disagree": 0, "too_close_to_tell": 1}}, "r²SCAN+rVV10 against rev-vdW-DF2": {"on_each_member's_sign": {"agree": 4, "disagree": 0}, "on_each_pair's_order": {"agree": 5, "disagree": 0, "too_close_to_tell": 1}, "mean_difference": -0.04, "mean_absolute_difference_as_percent_of_the_mean_size": 14.5, "mean_absolute_difference_in_changes_between_members_as_percent_of_their_mean_size": 13.8}, "optB88-vdW against rev-vdW-DF2": {"on_each_member's_sign": {"agree": 4, "disagree": 0}, "on_each_pair's_order": {"agree": 5, "disagree": 0, "too_close_to_tell": 1}, "mean_difference": 0.02, "mean_absolute_difference_as_percent_of_the_mean_size": 11.8, "mean_absolute_difference_in_changes_between_members_as_percent_of_their_mean_size": 11.0}, "RPBE against rev-vdW-DF2": {"on_each_member's_sign": {"agree": 4, "disagree": 0}, "on_each_pair's_order": {"agree": 5, "disagree": 0, "too_close_to_tell": 1}, "mean_difference": 0.095, "mean_absolute_difference_as_percent_of_the_mean_size": 20.8, "mean_absolute_difference_in_changes_between_members_as_percent_of_their_mean_size": 20.0}}}, {"quantity": "the barrier, as the rise from the reactants to the highest of them, the top and the products, in eV", "methods_and_checks": ["Plane-wave PAW DFT. rev-vdW-DF2 made the structures and vibrations, from starts that learned potentials proposed, and r²SCAN+rVV10, optB88-vdW and RPBE are single points on those structures. optB88-vdW is close kin to rev-vdW-DF2, so their agreement shows little, and RPBE has no dispersion, so it binds large fragments too weakly. A star marks what is adsorbed. Each fragment is alone in its cell on a clean face, where a film that grows is crowded and rough. Energies are electronic, with no zero-point energy unless they say so. Against 15 barriers of small molecules on Ru, Rh, Ir and NiAl, derived from measurements (three are those of functionals that match molecular beams, one of them RPBE), the mean absolute error was 0.41 eV (46% of the mean size) in rev-vdW-DF2, 0.50 (55%) in r²SCAN+rVV10, 0.35 (39%) in optB88-vdW and 0.16 (18%) in RPBE. On average rev-vdW-DF2 put the 7 from the gas 0.56 eV (77%) too low, the 5 splittings on the surface 0.29 eV (31%) too low and the 3 recombinations 0.28 eV (22%) too high. In rev-vdW-DF2, 29 differences between them of over 0.2 eV (0.87 on average) were 58% off, and 86% had the right sign. So rev-vdW-DF2 missed our pass mark (0.2 eV and 25%, with differences under 50% off and 85% right in sign). RPBE met it. Trends between faces are barely tested. No measured case had a halogen, a precursor or a large ligand, or was on Mo or a silicide."], "members": [{"member": "C54-TiSi₂(111)", "note": "CHCHCHC* moves an atom of the slab by 0.76 Å, so it doesn't simply lie on the face as that was cut. ", "rev-vdW-DF2": 1.1, "r²SCAN+rVV10": 1.11, "optB88-vdW": 1.16, "RPBE": 1.14}, {"member": "CsCl-type RuSi(110)", "rev-vdW-DF2": 1.38, "r²SCAN+rVV10": 1.46, "optB88-vdW": 1.28, "RPBE": 1.4}, {"member": "Mo(110)", "rev-vdW-DF2": 0.53, "r²SCAN+rVV10": 0.49, "optB88-vdW": 0.58, "RPBE": 0.58}, {"member": "Mo₃Si(110)", "rev-vdW-DF2": 1.43, "r²SCAN+rVV10": 1.51, "optB88-vdW": 1.25, "RPBE": 1.18}], "agreement": {"margin": 0.05, "all methods but RPBE": {"on_each_member's_sign": {"agree": 4, "disagree": 0}, "on_each_pair's_order": {"agree": 5, "disagree": 0, "too_close_to_tell": 1}}, "all methods": {"on_each_member's_sign": {"agree": 4, "disagree": 0}, "on_each_pair's_order": {"agree": 4, "disagree": 0, "too_close_to_tell": 2}}, "r²SCAN+rVV10 against rev-vdW-DF2": {"on_each_member's_sign": {"agree": 4, "disagree": 0}, "on_each_pair's_order": {"agree": 5, "disagree": 0, "too_close_to_tell": 1}, "mean_difference": 0.0325, "mean_absolute_difference_as_percent_of_the_mean_size": 4.7, "mean_absolute_difference_in_changes_between_members_as_percent_of_their_mean_size": 14.4}, "optB88-vdW against rev-vdW-DF2": {"on_each_member's_sign": {"agree": 4, "disagree": 0}, "on_each_pair's_order": {"agree": 5, "disagree": 0, "too_close_to_tell": 1}, "mean_difference": -0.0425, "mean_absolute_difference_as_percent_of_the_mean_size": 8.8, "mean_absolute_difference_in_changes_between_members_as_percent_of_their_mean_size": 29.2}, "RPBE against rev-vdW-DF2": {"on_each_member's_sign": {"agree": 4, "disagree": 0}, "on_each_pair's_order": {"agree": 4, "disagree": 0, "too_close_to_tell": 2}, "mean_difference": -0.035, "mean_absolute_difference_as_percent_of_the_mean_size": 8.1, "mean_absolute_difference_in_changes_between_members_as_percent_of_their_mean_size": 30.9}}}]}